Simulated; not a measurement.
{"formula": "Ce2N2Te", "space_group": "I4/mmm", "property": "band gap under pressure", "method": {"name": "r²SCAN, from cells of slightly less and more volume with the shape and atoms relaxed, at 0 K", "program": "dft", "known_error": "In our tests of r²SCAN on nine mostly stiff crystals without moments, the gap's dE/d ln V was on average 1.0 eV from the measured one and its dE/dP 7 meV per GPa, though a soft crystal's error per GPa can be many times that."}, "notes": ["The slopes leave out spin–orbit coupling, which can change them.", "The remaining notes are on the crystal's structure and ground state.", "With spin–orbit coupling a gap in r²SCAN is usually too narrow, so it needn't be nearer the real one than the gap without."], "caution": "The crystal's structure or ground state is in some doubt; see the notes after the results.", "values": {"gap_slope_with_pressure_meV_per_GPa": 22.2, "gap_slope_with_log_volume_eV": -1.71, "least_direct_gap_slope_with_log_volume_eV": -1.71, "hydrostatic_bulk_modulus_GPa": 76.7}, "structure": {"cell": {"a": 3.998, "c": 12.795}, "sites": [["Ce", "4e", 0, 0, 0.3361], ["N", "4d", 0, 0.5, 0.25], ["Te", "2a", 0, 0, 0]], "relaxed_in": "r²SCAN", "starting_structure": "a calculated one, made by putting other elements into a structure from the Materials Project or the Crystallography Open Database and relaxing it with the learned potential PET-OMat"}, "ground_state": {"method": "r²SCAN", "program": "dft", "energy_above_hull_meV_per_atom": 0, "band_gap_eV": 0.8, "band_gap_with_spin_orbit_eV": 0.58, "magnetic_order": "none"}, "notes_on_the_results": {"notes": ["With 2% less and more volume (steps of 0.02 in ln V), and the shape and atoms relaxed, the pressure changes by +1.60 and −1.46 GPa, which is a bulk modulus of 76.7 GPa. Each 1% of volume changes a by 0.23% and c by 0.53%.", "The r²SCAN gap changes by +32 meV when squeezed and by −36 meV when stretched, so dE/d ln V is −1.71 eV and dE/dP is 22.2 meV per GPa.", "The gap stays direct, so the least direct gap has nearly the same slope.", "The remaining notes are on the crystal's structure and ground state.", "Without spin–orbit coupling, a narrow gap in r²SCAN of a compound of Sb, Te, Hg or Tl can be too wide as well as too narrow."]}, "run_times": {"this_property": ["r²SCAN relaxation in a fixed cell, 5 runs (5 atoms, 400 k-points): from 12 s (1 step) to 28 s (3 steps) on 4 vCPUs (Intel Xeon), summing to 97 s.", "r²SCAN single point with band energies, 3 runs (5 atoms, 243 k-points, bands at 39 k-points): 9 to 10 s each on 4 vCPUs (Intel Xeon), summing to 29 s.", "Together these used 8.4 vCPU-minutes."]}}